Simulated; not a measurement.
{"formula": "Cs4Ge3Br10", "space_group": "I4/mmm", "property": "electric field gradients and quadrupole couplings", "method": {"name": "r²SCAN+rVV10", "program": "dft", "known_error": "In our tests on 74 crystals, 83 quadrupole couplings of various elements lay typically 10% from the measured ones, and within 25% four times in five, though small ones can be far off."}, "notes": ["The gradients are for atoms at rest. Vzz is the tensor's principal value of largest size. A coupling is the size of eQVzz/h, for the isotope's tabulated quadrupole moment Q (Stone, IAEA, INDC(NDS)-0833, 2021). A site's number counts its element's sites in the structure's order."], "caution": "The crystal's structure or ground state is in some doubt; see the notes after the results.", "structure": {"cell": {"a": 5.488, "c": 39.646}, "sites": [["Cs", "4e", 0, 0, 0.2999], ["Cs", "4e", 0, 0, 0.4322], ["Ge", "2a", 0, 0, 0], ["Ge", "4e", 0, 0, 0.1405], ["Br", "4c", 0, 0.5, 0], ["Br", "4e", 0, 0, 0.0694], ["Br", "4e", 0, 0, 0.2096], ["Br", "8g", 0, 0.5, 0.138]], "relaxed_in": "r²SCAN+rVV10", "starting_structure": "a calculated one from the Alexandria database"}, "values": {"sites": {"Cs1": {"Vzz_1e21_V_per_m2": -1.46, "asymmetry": 0.0, "isotope": "133Cs", "quadrupole_coupling_size_MHz": 0.121, "highest_NQR_line_MHz": 0.026}, "Cs2": {"Vzz_1e21_V_per_m2": 0.71, "asymmetry": 0.0, "isotope": "133Cs", "quadrupole_coupling_size_MHz": 0.059, "highest_NQR_line_MHz": 0.013}, "Ge1": {"Vzz_1e21_V_per_m2": -0.064, "asymmetry": 0.0, "isotope": "73Ge", "quadrupole_coupling_size_MHz": 0.304, "highest_NQR_line_MHz": 0.051}, "Ge2": {"Vzz_1e21_V_per_m2": 0.0}, "Br1": {"Vzz_1e21_V_per_m2": 29.7, "asymmetry": 0.03, "Vzz_axis": "at right angles to c (towards a neighbouring Ge)", "isotope": "79Br", "quadrupole_coupling_size_MHz": 222, "highest_NQR_line_MHz": 111}, "Br2": {"Vzz_1e21_V_per_m2": 27.4, "asymmetry": 0.0, "Vzz_axis": "along c (towards a neighbouring Ge)", "isotope": "79Br", "quadrupole_coupling_size_MHz": 205, "highest_NQR_line_MHz": 102}, "Br3": {"Vzz_1e21_V_per_m2": 17.4, "asymmetry": 0.0, "Vzz_axis": "along c (towards a neighbouring Ge)", "isotope": "79Br", "quadrupole_coupling_size_MHz": 130, "highest_NQR_line_MHz": 64.8}, "Br4": {"Vzz_1e21_V_per_m2": 29.4, "asymmetry": 0.04, "Vzz_axis": "at right angles to c (towards a neighbouring Ge)", "isotope": "79Br", "quadrupole_coupling_size_MHz": 220, "highest_NQR_line_MHz": 110}}}, "ground_state": {"method": "r²SCAN+rVV10", "program": "dft", "energy_above_hull_meV_per_atom": 8, "magnetic_order": "none"}, "notes_on_the_results": {"notes": ["By Löwdin's projections, Br1's p orbital along the axis of Vzz holds 1.57 electrons, and the two across it 1.87 each on average; Br2's p orbital along the axis of Vzz holds 1.59 electrons, and the two across it 1.87 each on average; Br4's p orbital along the axis of Vzz holds 1.57 electrons, and the two across it 1.86 each on average. These counts move charge from anions to cations, so they compare only between sites with like neighbours, and to about 0.03 electron. In our tests such counts followed large changes of a gradient, but not always those of about 10%.", "At Ge2, Vzz is under 0.005 in size, and is counted as zero.", "The remaining notes are on the crystal's structure and ground state.", "At its size, the gap in r²SCAN+rVV10 is typically 20 to 40% too narrow, by our tests, and can be under half the real one."]}, "run_times": {"this_property": ["r²SCAN+rVV10 single point with electric field gradients (17 atoms, 81 k-points): 56 s on 4 vCPUs (Intel Xeon).", "r²SCAN+rVV10 single point (17 atoms, 81 k-points): 86 s on 4 vCPUs (Intel Xeon).", "Together these used 9.5 vCPU-minutes."]}}